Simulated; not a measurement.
{"formula": "Ba5Pt2O9", "space_group": "P321", "property": "point defect", "of": {"defect": "Cl on O's site", "site": ["O", "6g", 0.1754, 0.4897, 0.0251]}, "method": {"name": "r²SCAN supercell at one k-point, searched from several starting structures in PBEsol, relaxed in VASP, given its energies by single points in our DFT code, corrected for its size, and set against HSE06's band edges", "program": "VASP 6.6.1 for the supercells' structures, with our DFT code for their energies, our DFT code for the band edges and the permittivity, and pydefect 0.10.1 for the correction", "known_error": "Twenty donors' levels were 0.15 eV from measured ones on average, but the seven deeper than 0.1 eV were 0.4 off and the worst 1.4; formation energies were 0.5 eV off for Schottky and Frenkel pairs, nearly all in halides, and a like calculation of neutral oxygen vacancies was 0.8 eV off. All those tests but the oxygen vacancies' had VASP's energies for the supercells, and not our DFT code's. The cells weren't relaxed again in our DFT code, which would usually change the energies only slightly. A capture's relaxation and emission peak are more sensitive to that."}, "notes": ["The remaining notes are on the crystal's structure and ground state.", "In our tests on compounds of Rh, Ir, Pd, Pt or Au with oxygen or a halogen, the gap in r²SCAN was typically 30 to 50% narrower than HSE06's, which may itself be too wide.", "With spin–orbit coupling a gap in r²SCAN is usually too narrow, so it needn't be nearer the real one than the gap without."], "caution": "Some of these results are doubtful; see the notes after them.", "structure": {"cell": {"a": 10.188, "c": 8.926}, "sites": [["Ba", "1a", 0, 0, 0], ["Ba", "2d", "1/3", "2/3", 0.2466], ["Ba", "3e", 0.6339, 0, 0], ["Ba", "3f", 0.6697, 0, 0.5], ["Ba", "6g", 0.0313, 0.3347, 0.7361], ["Pt", "2c", 0, 0, 0.3458], ["Pt", "2d", "1/3", "2/3", 0.5912], ["Pt", "2d", "1/3", "2/3", 0.9001], ["O", "3f", 0.1484, 0, 0.5], ["O", "6g", 0.0069, 0.8329, 0.2215], ["O", "6g", 0.1718, 0.6497, 0.7458], ["O", "6g", 0.1754, 0.4897, 0.0251], ["O", "6g", 0.1764, 0.4938, 0.4664]], "relaxed_in": "r²SCAN", "starting_structure": "a calculated one from the Materials Project"}, "values": {"host_band_gap_eV": 3.67, "stable_charges": [1, 0, -1], "transition_levels": [{"charges": "+1/0", "above_valence_band_eV": 1.62, "below_conduction_band_eV": 2.05}, {"charges": "0/-1", "above_valence_band_eV": 1.82, "below_conduction_band_eV": 1.85}], "formation_energy_with_fermi_level_at_valence_band_top_eV": {"+1": 0.49, "0": 2.12, "-1": 3.94}, "formation_energy_with_fermi_level_in_mid_gap_eV": 2.1, "growth_for_these_energies": {"favours_the_defect": "most", "chemical_potentials_from_elements_at_0_K_eV": {"Cl": -2.41, "O": -1.5}, "in_equilibrium_with": ["solid Ba₄OCl₆ from the Materials Project", "solid Ba₂PtO₃ (structure by analogy)", "solid Ba₄Pt₃O₉ from the Materials Project"]}, "unpaired_electrons": {"+1": 0, "0": 1, "-1": 0}, "capture_of_a_carrier": {"charge_before": 0, "captures": "electron", "zero_phonon_line_eV": 1.85, "relaxation_energy_eV": null, "mean_phonon_energy_meV": null, "huang_rhys_factor": null, "classical_barrier_to_nonradiative_capture_eV": null, "emission_peak_if_radiative_eV": null, "emission_width_at_300_K_eV": null}}, "ground_state": {"method": "r²SCAN", "program": "our DFT code", "energy_above_hull_meV_per_atom": 0, "magnetic_order": "none"}, "notes_on_the_results": {"notes": ["Charges from +1 to −1 were calculated, in a supercell of 96 atoms whose images lie 10.2 Å apart. There, at one mean-value k-point, away from Γ, VASP relaxed 13 defect structures with PBEsol, and then, with r²SCAN, the best at each charge that the defect held. A relaxation stops, often at its first step in the second functional, once it is predicted to gain under 4 meV more in the first or 8 meV in the second, and that gain is counted. One that runs out of steps may have up to 50 meV left. The size correction (after Kumagai and Oba) uses a static permittivity of 16.1 to 19.2 by axis. Of three sites it is on the one that is lowest at a charge of +1, by 0.19 and 1.12 eV in PBEsol. Its other charges were started only there, and on another site its levels may differ. Of the five sites that O has, only three were calculated.", "Aligned by the mean electrostatic potential, HSE06's valence-band top lies 0.85 eV below r²SCAN's, and its conduction-band bottom 0.47 eV above r²SCAN's, whose gap is 2.35 eV with the supercell's settings. These values leave out spin–orbit coupling, which narrows the ground state's gap by 0.12 eV. Unless it is said below, a deep level stays put while those edges move, so its depth changes by that edge's shift.", "The formation energies and levels are from single points in our DFT code with r²SCAN, at the same k-point, on the structures that VASP relaxed: the perfect cell's and the defect's at charges of +1, 0 and −1. The elements' energies are our DFT code's too, as the chemical potentials are. The structures, the spins, the orbitals that decide which states count and the relaxation that follows a capture are VASP's. So are r²SCAN's own gap and band edges above, and the energy by which the perfect crystal traps a carrier, which therefore compares only roughly with the energies here.", "At a charge of +1, it has 1 Pt at 2.36 Å, 1 O at 2.87 Å and 5 Ba at 2.96 to 3.11 Å, where O had 1 Pt at 2.05 Å and 5 Ba at 2.62 to 3.00 Å, and lies 0.3 Å off the site. At a charge of 0, with one unpaired electron and 86% of the atoms' spin on one Pt and one O, it has 1 Pt at 2.72 Å, 3 O at 2.81 to 3.29 Å and 6 Ba at 2.90 to 3.55 Å, where O had 1 Pt at 2.05 Å, 5 Ba at 2.62 to 3.00 Å and 1 O at 2.98 Å, and lies 0.6 Å off the site. At a charge of −1, it has 2 O at 2.79 to 3.09 Å, 5 Ba at 2.85 to 3.18 Å and 1 Pt at 3.04 Å, where O had 1 Pt at 2.05 Å and 5 Ba at 2.62 to 3.00 Å (of which 1 Ba is now 3.51 Å away), and lies 1.0 Å off the site.", "At a charge of 0 the defect can capture an electron from the conduction-band bottom, which frees 1.85 eV. The energy that the atoms then give to phonons is uncertain, since before they move the captured carrier may lie partly in a band, so it isn't given, and nor is what follows from it. Any error in HSE06's gap passes into these energies. The electron is taken from its band's edge, though by this method it first traps itself in this crystal, by 1.12 eV, which would lower the zero-phonon line by as much.", "Cl₂ and O₂ are taken as no richer than at 1000 K and 1 bar, and all else is at 0 K. The supercell's shape and volume were held, and the strain around this Cl reaches its images, so the formation energies may be too high or too low.", "The charge 0 is stable by only 0.10 eV, which is within this method's error, so it may not be stable at all. Only the nearest neighbours are listed, so longer bonds may be left out. In such a compound of Pt, HSE06's gap may be too wide as well as too narrow, and the levels' depths err with it. The edges' error also passes into the formation energies of charged states, and of those with a shallow or localised carrier.", "The remaining notes are on the crystal's structure and ground state.", "The ground state's band edges weren't searched for again with spin–orbit coupling, so its gap with that may be too wide."]}, "run_times": {"this_property": ["Our DFT code, r²SCAN single point, 5 runs: from 55 s (48 atoms, 18 k-points) to 7.1 min (96 atoms, 1 k-point, spin-polarised) on 4 vCPUs, summing to 16 min.", "Our DFT code, HSE06 single point with band energies (48 atoms, 18 k-points, bands at 1 k-point): 6.2 min on 32 vCPUs (AMD EPYC).", "Our DFT code, r²SCAN single point with band energies (48 atoms, 36 k-points, bands at 4 k-points): 20 s on 16 vCPUs (AMD EPYC).", "Our DFT code, r²SCAN DFPT Γ-point phonons, permittivity and Born charges with their ground state (48 atoms, 3×3×3 k-mesh, further k-points of its own for the field's response): 7.3 min on 16 vCPUs (AMD EPYC).", "pydefect, finite-size charge corrections, 15 runs: 2 to 4 s each on 4 vCPUs (AMD EPYC), summing to 43 s.", "Its runs, timed or not, include those on the perfect crystal, and any on an element, but not those behind its hull of competing phases."]}}